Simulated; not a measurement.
{"formula": "Ag5SbS4", "space_group": "Cmc2_1", "property": "relaxed structure and ground state", "method": {"name": "vdW-DF3-opt2", "program": "VASP 6.6.1", "in_general": "The crystal is relaxed with density functional theory in VASP, a plane-wave PAW code, using vdW-DF3-opt2, a nonlocal van der Waals functional, with spin. DFT starts from a learned potential's guess (PET-MAD or PET-OMat) where that lies near the starting structure, and from the starting structure too where the guess goes far. A few collinear magnetic orders are tried wherever a moment survives, and the relaxation keeps the starting symmetry unless such an order lowers it. All this is at 0 K, for perfectly ordered crystals, without zero-point energy, spin–orbit coupling or a Hubbard U. VASP gives the energies, forces and stresses, and our own optimiser moves the atoms and the cell, with the stress corrected for the finite cutoff."}, "values": {"volume_Å3_per_atom": 20.59, "density_g_per_cm3": 6.37, "formation_energy_eV_per_atom": -0.119, "band_gap_eV": 0.66, "least_direct_gap_eV": 0.66, "magnetic_order": "none"}, "structure": {"cell": {"a": 7.808, "b": 12.304, "c": 8.573}, "sites": [["Ag", "4a", 0, 0.1468, 0], ["Ag", "8b", 0.1908, 0.0622, 0.3239], ["Ag", "8b", 0.1815, 0.3767, 0.1453], ["Sb", "4a", 0, 0.3264, 0.5629], ["S", "4a", 0, 0.0333, 0.6301], ["S", "4a", 0, 0.4854, 0.9521], ["S", "8b", 0.2335, 0.2656, 0.3865]], "relaxed_in": "vdW-DF3-opt2", "starting_structure": "a measured one from the Crystallography Open Database", "before_relaxation": {"space_group": "Cmc2_1", "cell": {"a": 7.833, "b": 12.458, "c": 8.527}, "sites": [["Ag", "4a", 0, 0.1451, 0], ["Ag", "8b", 0.1861, 0.0648, 0.3393], ["Ag", "8b", 0.1856, 0.3769, 0.1554], ["Sb", "4a", 0, 0.3309, 0.5687], ["S", "4a", 0, 0.0276, 0.6461], ["S", "4a", 0, 0.4858, 0.964], ["S", "8b", 0.2294, 0.267, 0.4008]]}}, "measured": ["Measured at an unlisted temperature: a = 7.833 Å, b = 12.458 Å and c = 8.527 Å (Leitl et al., Mineralogical Magazine, 2009; COD 9013429). The relaxed volume is 1.0% smaller. In the measured cell, the relaxed fractional coordinates put every atom within 0.10 Å of its measured place."], "notes_on_the_results": {"notes": ["Relaxed Ag₅SbS₄: space group Cmc2_1, 20 atoms in the primitive cell, 20.59 Å³ per atom, 6.37 g/cm³", "Neighbours: Ag1 has 3 S (1 at 2.48 and 2 at 2.54 Å) [AgS₃ trigonal plane]. Ag2 has 4 S at 2.52 to 3.04 Å and 3 Ag (1 at 2.92, 1 at 2.98 and 1 at 3.02 Å) [AgS₄, with angles of 90 to 134°]. Ag3 has 4 S at 2.51 to 2.90 Å and 3 Ag (1 at 2.83, 1 at 2.92 and 1 at 3.02 Å) [AgS₄, with angles of 87 to 155°; 1 more S at 3.44 Å]. Sb has 3 S (2 at 2.48 and 1 at 2.50 Å) [SbS₃ trigonal pyramid]. S1 has 7 Ag at 2.48 to 3.04 Å. S2 has 1 Sb at 2.50 Å and 4 Ag (2 at 2.56 and 2 at 2.72 Å). S3 has 1 Sb at 2.48 Å and 4 Ag (3 at 2.51 to 2.58 and 1 at 2.90 Å). The shortest Ag–Sb distance is 3.57 Å.", "Formation energy: −0.119 eV per atom, from fcc Ag (space group Fm-3m), rhombohedral Sb (space group R-3m) and orthorhombic S₈ (space group Fddd).", "Magnetism: no moments survive from a start with parallel spins.", "Band gap (vdW-DF3-opt2): 0.66 eV, direct, at Γ."]}, "run_times": {"this_calculation": ["VASP, vdW-DF3-opt2 single point, 3 runs (20 atoms): from 1.9 min (16 k-points, spin-polarised, light settings) to 3.1 min (64 k-points) on 32 vCPUs (AMD EPYC), summing to 7.4 min.", "The learned potential PET-OMat, finite-difference Hessian to precondition DFT's relaxation (20 atoms): 10 s on 4 vCPUs (Intel Xeon).", "VASP, vdW-DF3-opt2 relaxation (20 atoms, 36 k-points, 5 steps): 8.6 min on 32 vCPUs (AMD EPYC).", "VASP, vdW-DF3-opt2 single point with band energies (20 atoms, 48 k-points, bands at 87 k-points): 9.8 min on 32 vCPUs (AMD EPYC).", "Together these used 14 vCPU-hours."]}}